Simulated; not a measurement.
{"material": "amorphous Si₀.₈Hf₀.₂O₂ on 4H-SiC", "family": "amorphous insulators on GaN and silicon carbide", "design": {"channel": "4H-SiC", "host": "Si", "guest": "Hf", "share": 0.2, "nitrogen": 0}, "what": "one periodic stack of amorphous Si₀.₈Hf₀.₂O₂ and 4H-SiC(0001), with two interfaces", "formula": "Hf7C120H24O82Si148", "method": "Quenched from the melt with the learned potential PET-MAD, and partly relaxed in r²SCAN with the channel's inner planes held. The barriers use this stack's line-up, HSE06 edges for the channel, and dielectric-dependent PBE0 edges for the vibrating glass. The channel is two mirrored halves, whose backs are capped with hydrogen and face each other across a gap.", "check_against_measurements": {"summary": "Barriers for holes were compared with 18 photoemission values from three groups, mostly of simple oxides on GaN. A change of insulator within one group's values was 0.63 eV off, against 1.03 eV for predicting no change, but among the metal oxides alone it was hardly better than predicting no change. Barriers for electrons failed the same check (1.6 eV off, no better than no change), and oxynitrides, the interface's own dipole and the other properties are unchecked.", "properties": {"barrier for holes": {"bar": "missed, with an error in a change of 0.63 eV, where 0.5 was allowed and predicting no change gives 1.03", "least_change_taken_as_resolved": "0.65 eV"}}, "failed": {"barrier for electrons": "an error in a change of 1.63 eV, against a bar of 0.50 and 1.60 for predicting no change"}}, "known_limit": "Against 12 measured cases on GaN and SiC, ten of this method's conduction edges were within about 0.8 eV, as often high as low. MgO's was about 3 eV too low, and that of an oxide of Al and Ti 1.5 eV too high. So a change in the barrier for electrons between insulators was no better than predicting none.", "caveats": ["By our own rule, a cell is partly crystallised if its cations' strongest Bragg peak is over half a perfect crystal's. Glassy ones have 0.15 to 0.4 of it, and some lie between.", "The hybrid's gaps of these glasses can miss those of real films by about 2 eV either way. Silica's is 9.9 eV against a measured 8.9 (Afanas'ev and Stesmans, 2000), and MgO's barriers on GaN are 2.3 eV for holes and 0.1 for electrons, against a measured 1.2 and 2.8 (Supardan and colleagues, 2019)."], "against_photoemission": "This very pair wasn't compared. In the check's SiO₂ on 4H-SiC, the insulator's conduction edge over the channel's valence edge is 0.13 eV above one group's measured value, and the barrier for holes is 0.88 eV above one group's measured value. This design may miss by another amount.", "quench_ps": 13.8, "partly_crystallised": false, "strongest_bragg_peak_of_the_cations": 0.24, "barriers_ev": {"electrons": 1.565, "holes": 4.254}, "r2scan_gap_at_one_k_point_ev": 2.431, "largest_force_left_ev_angstrom": 0.128, "structure_from_learned_potential": {"lattice_angstrom": [[9.228, 5.328, 0.0], [-9.228, 5.328, 0.0], [0.0, 0.0, 45.649]], "sites_fractional": [["Si", 0.997, 0.5083, 0.6001], ["Si", 0.168, 0.8375, 0.6008], ["Si", 0.9936, 0.9987, 0.6025], ["Si", 0.1566, 0.3346, 0.6015], ["Si", 0.3338, 0.671, 0.5997], ["Si", 0.3323, 0.1773, 0.6019], ["Si", 0.5056, 0.5028, 0.6009], ["Si", 0.6645, 0.8363, 0.6008], ["Si", 0.4977, 0.0017, 0.598], ["Si", 0.6638, 0.3323, 0.6001], ["Si", 0.8317, 0.6696, 0.6017], ["Si", 0.8274, 0.1687, 0.6011], ["C", 0.1666, 0.6702, 0.5862], ["C", 0.3311, 0.0072, 0.587], ["C", 0.1618, 0.169, 0.5883], ["C", 0.3322, 0.5001, 0.5889], ["C", 0.4991, 0.8349, 0.5854], ["C", 0.4998, 0.3354, 0.5863], ["C", 0.6663, 0.6699, 0.5867], ["C", 0.8311, 0.004, 0.5871], ["C", 0.664, 0.1677, 0.5858], ["C", 0.8287, 0.5018, 0.5868], ["C", 0.0002, 0.8348, 0.5876], ["C", 0.9942, 0.3374, 0.587], ["Si", 0.1665, 0.6674, 0.5451], ["Si", 0.3324, 0.0017, 0.5454], ["Si", 0.1655, 0.1667, 0.5461], ["Si", 0.3332, 0.4998, 0.546], ["Si", 0.5002, 0.8334, 0.5447], ["Si", 0.5, 0.3335, 0.5452], ["Si", 0.6667, 0.6672, 0.5455], ["Si", 0.833, 0.0008, 0.5457], ["Si", 0.6665, 0.1667, 0.5448], ["Si", 0.8323, 0.5005, 0.5454], ["Si", 0.0001, 0.8335, 0.5459], ["Si", 0.9988, 0.3337, 0.5455], ["C", 0.1667, 0.5, 0.5315], ["C", 0.3333, 0.8333, 0.5315], ["C", 0.1667, 1.0, 0.5315], ["C", 0.3333, 0.3333, 0.5315], ["C", 0.5, 0.6667, 0.5315], ["C", 0.5, 0.1667, 0.5315], ["C", 0.6667, 0.5, 0.5315], ["C", 0.8333, 0.8333, 0.5315], ["C", 0.6667, 1.0, 0.5315], ["C", 0.8333, 0.3333, 0.5315], ["C", 0.0, 0.6667, 0.5315], ["C", 0.0, 0.1667, 0.5315], ["Si", 0.1667, 0.5, 0.49], ["Si", 0.3333, 0.8333, 0.49], ["Si", 0.1667, 1.0, 0.49], ["Si", 0.3333, 0.3333, 0.49], ["Si", 0.5, 0.6667, 0.49], ["Si", 0.5, 0.1667, 0.49], ["Si", 0.6667, 0.5, 0.49], ["Si", 0.8333, 0.8333, 0.49], ["Si", 0.6667, 1.0, 0.49], ["Si", 0.8333, 0.3333, 0.49], ["Si", 0.0, 0.6667, 0.49], ["Si", 0.0, 0.1667, 0.49], ["C", 0.1667, 0.6667, 0.4762], ["C", 0.3333, 0.0, 0.4762], ["C", 0.1667, 0.1667, 0.4762], ["C", 0.3333, 0.5, 0.4762], ["C", 0.5, 0.8333, 0.4762], ["C", 0.5, 0.3333, 0.4762], ["C", 0.6667, 0.6667, 0.4762], ["C", 0.8333, 0.0, 0.4762], ["C", 0.6667, 0.1667, 0.4762], ["C", 0.8333, 0.5, 0.4762], ["C", 0.0, 0.8333, 0.4762], ["C", 0.0, 0.3333, 0.4762], ["Si", 0.1667, 0.6667, 0.4348], ["Si", 0.3333, 0.0, 0.4348], ["Si", 0.1667, 0.1667, 0.4348], ["Si", 0.3333, 0.5, 0.4348], ["Si", 0.5, 0.8333, 0.4348], ["Si", 0.5, 0.3333, 0.4348], ["Si", 0.6667, 0.6667, 0.4348], ["Si", 0.8333, 0.0, 0.4348], ["Si", 0.6667, 0.1667, 0.4348], ["Si", 0.8333, 0.5, 0.4348], ["Si", 0.0, 0.8333, 0.4348], ["Si", 0.0, 0.3333, 0.4348], ["C", 1.0, 0.5, 0.4212], ["C", 0.1667, 0.8333, 0.4212], ["C", 0.0, 0.0, 0.4212], ["C", 0.1667, 0.3333, 0.4212], ["C", 0.3333, 0.6667, 0.4212], ["C", 0.3333, 0.1667, 0.4212], ["C", 0.5, 0.5, 0.4212], ["C", 0.6667, 0.8333, 0.4212], ["C", 0.5, 1.0, 0.4212], ["C", 0.6667, 0.3333, 0.4212], ["C", 0.8333, 0.6667, 0.4212], ["C", 0.8333, 0.1667, 0.4212], ["Si", 1.0, 0.5, 0.3797], ["Si", 0.1667, 0.8333, 0.3797], ["Si", 0.0, 0.0, 0.3797], ["Si", 0.1667, 0.3333, 0.3797], ["Si", 0.3333, 0.6667, 0.3797], ["Si", 0.3333, 0.1667, 0.3797], ["Si", 0.5, 0.5, 0.3797], ["Si", 0.6667, 0.8333, 0.3797], ["Si", 0.5, 1.0, 0.3797], ["Si", 0.6667, 0.3333, 0.3797], ["Si", 0.8333, 0.6667, 0.3797], ["Si", 0.8333, 0.1667, 0.3797], ["C", 0.1667, 0.6667, 0.3659], ["C", 0.3333, 0.0, 0.3659], ["C", 0.1667, 0.1667, 0.3659], ["C", 0.3333, 0.5, 0.3659], ["C", 0.5, 0.8333, 0.3659], ["C", 0.5, 0.3333, 0.3659], ["C", 0.6667, 0.6667, 0.3659], ["C", 0.8333, 0.0, 0.3659], ["C", 0.6667, 0.1667, 0.3659], ["C", 0.8333, 0.5, 0.3659], ["C", 0.0, 0.8333, 0.3659], ["C", 0.0, 0.3333, 0.3659], ["H", 0.1667, 0.6667, 0.3424], ["H", 0.3333, 0.0, 0.3424], ["H", 0.1667, 0.1667, 0.3424], ["H", 0.3333, 0.5, 0.3424], ["H", 0.5, 0.8333, 0.3424], ["H", 0.5, 0.3333, 0.3424], ["H", 0.6667, 0.6667, 0.3424], ["H", 0.8333, 0.0, 0.3424], ["H", 0.6667, 0.1667, 0.3424], ["H", 0.8333, 0.5, 0.3424], ["H", 0.0, 0.8333, 0.3424], ["H", 0.0, 0.3333, 0.3424], ["Si", 0.998, 0.5044, 0.0004], ["Si", 0.1637, 0.8343, 1.0], ["Si", 0.0087, 0.0102, 0.9998], ["Si", 0.1713, 0.3359, 0.0007], ["Si", 0.3328, 0.6646, 0.9988], ["Si", 0.3377, 0.1641, 0.0005], ["Si", 0.5016, 0.5023, 0.9995], ["Si", 0.6693, 0.8369, 0.9987], ["Si", 0.5044, 0.0047, 0.0002], ["Si", 0.6709, 0.3378, 0.0018], ["Si", 0.833, 0.6693, 0.0016], ["Si", 0.8397, 0.1728, 0.9985], ["C", 0.1677, 0.6687, 0.0128], ["C", 0.3346, 0.998, 0.0142], ["C", 0.174, 0.1709, 0.0144], ["C", 0.3362, 0.5023, 0.0143], ["C", 0.5009, 0.8348, 0.0122], ["C", 0.5016, 0.3347, 0.0134], ["C", 0.6664, 0.6697, 0.0135], ["C", 0.8371, 0.0043, 0.0125], ["C", 0.6716, 0.1698, 0.0136], ["C", 0.8344, 0.5038, 0.0159], ["C", 0.9998, 0.8381, 0.0138], ["C", 0.0035, 0.3381, 0.0131], ["Si", 0.167, 0.6669, 0.0547], ["Si", 0.3334, 0.9993, 0.0553], ["Si", 0.1682, 0.1674, 0.0554], ["Si", 0.3339, 0.5005, 0.0552], ["Si", 0.4999, 0.8333, 0.0545], ["Si", 0.4999, 0.3337, 0.0551], ["Si", 0.6663, 0.6672, 0.055], ["Si", 0.8339, 0.0007, 0.0545], ["Si", 0.6679, 0.1671, 0.0551], ["Si", 0.8336, 0.5006, 0.0561], ["Si", 0.9999, 0.8344, 0.0552], ["Si", 0.0003, 0.3341, 0.0549], ["C", 0.1667, 0.5, 0.0688], ["C", 0.3333, 0.8333, 0.0688], ["C", 0.1667, 1.0, 0.0688], ["C", 0.3333, 0.3333, 0.0688], ["C", 0.5, 0.6667, 0.0688], ["C", 0.5, 0.1667, 0.0688], ["C", 0.6667, 0.5, 0.0688], ["C", 0.8333, 0.8333, 0.0688], ["C", 0.6667, 1.0, 0.0688], ["C", 0.8333, 0.3333, 0.0688], ["C", 0.0, 0.6667, 0.0688], ["C", 0.0, 0.1667, 0.0688], ["Si", 0.1667, 0.5, 0.1103], ["Si", 0.3333, 0.8333, 0.1103], ["Si", 0.1667, 1.0, 0.1103], ["Si", 0.3333, 0.3333, 0.1103], ["Si", 0.5, 0.6667, 0.1103], ["Si", 0.5, 0.1667, 0.1103], ["Si", 0.6667, 0.5, 0.1103], ["Si", 0.8333, 0.8333, 0.1103], ["Si", 0.6667, 1.0, 0.1103], ["Si", 0.8333, 0.3333, 0.1103], ["Si", 0.0, 0.6667, 0.1103], ["Si", 0.0, 0.1667, 0.1103], ["C", 0.1667, 0.6667, 0.1241], ["C", 0.3333, 0.0, 0.1241], ["C", 0.1667, 0.1667, 0.1241], ["C", 0.3333, 0.5, 0.1241], ["C", 0.5, 0.8333, 0.1241], ["C", 0.5, 0.3333, 0.1241], ["C", 0.6667, 0.6667, 0.1241], ["C", 0.8333, 0.0, 0.1241], ["C", 0.6667, 0.1667, 0.1241], ["C", 0.8333, 0.5, 0.1241], ["C", 0.0, 0.8333, 0.1241], ["C", 0.0, 0.3333, 0.1241], ["Si", 0.1667, 0.6667, 0.1655], ["Si", 0.3333, 0.0, 0.1655], ["Si", 0.1667, 0.1667, 0.1655], ["Si", 0.3333, 0.5, 0.1655], ["Si", 0.5, 0.8333, 0.1655], ["Si", 0.5, 0.3333, 0.1655], ["Si", 0.6667, 0.6667, 0.1655], ["Si", 0.8333, 0.0, 0.1655], ["Si", 0.6667, 0.1667, 0.1655], ["Si", 0.8333, 0.5, 0.1655], ["Si", 0.0, 0.8333, 0.1655], ["Si", 0.0, 0.3333, 0.1655], ["C", 1.0, 0.5, 0.1791], ["C", 0.1667, 0.8333, 0.1791], ["C", 0.0, 0.0, 0.1791], ["C", 0.1667, 0.3333, 0.1791], ["C", 0.3333, 0.6667, 0.1791], ["C", 0.3333, 0.1667, 0.1791], ["C", 0.5, 0.5, 0.1791], ["C", 0.6667, 0.8333, 0.1791], ["C", 0.5, 1.0, 0.1791], ["C", 0.6667, 0.3333, 0.1791], ["C", 0.8333, 0.6667, 0.1791], ["C", 0.8333, 0.1667, 0.1791], ["Si", 1.0, 0.5, 0.2206], ["Si", 0.1667, 0.8333, 0.2206], ["Si", 0.0, 0.0, 0.2206], ["Si", 0.1667, 0.3333, 0.2206], ["Si", 0.3333, 0.6667, 0.2206], ["Si", 0.3333, 0.1667, 0.2206], ["Si", 0.5, 0.5, 0.2206], ["Si", 0.6667, 0.8333, 0.2206], ["Si", 0.5, 1.0, 0.2206], ["Si", 0.6667, 0.3333, 0.2206], ["Si", 0.8333, 0.6667, 0.2206], ["Si", 0.8333, 0.1667, 0.2206], ["C", 0.1667, 0.6667, 0.2344], ["C", 0.3333, 0.0, 0.2344], ["C", 0.1667, 0.1667, 0.2344], ["C", 0.3333, 0.5, 0.2344], ["C", 0.5, 0.8333, 0.2344], ["C", 0.5, 0.3333, 0.2344], ["C", 0.6667, 0.6667, 0.2344], ["C", 0.8333, 0.0, 0.2344], ["C", 0.6667, 0.1667, 0.2344], ["C", 0.8333, 0.5, 0.2344], ["C", 0.0, 0.8333, 0.2344], ["C", 0.0, 0.3333, 0.2344], ["H", 0.1667, 0.6667, 0.2579], ["H", 0.3333, 0.0, 0.2579], ["H", 0.1667, 0.1667, 0.2579], ["H", 0.3333, 0.5, 0.2579], ["H", 0.5, 0.8333, 0.2579], ["H", 0.5, 0.3333, 0.2579], ["H", 0.6667, 0.6667, 0.2579], ["H", 0.8333, 0.0, 0.2579], ["H", 0.6667, 0.1667, 0.2579], ["H", 0.8333, 0.5, 0.2579], ["H", 0.0, 0.8333, 0.2579], ["H", 0.0, 0.3333, 0.2579], ["Si", 0.4267, 0.0777, 0.9427], ["Si", 0.0071, 0.6929, 0.7249], ["O", 0.6692, 0.84, 0.963], ["Si", 0.9907, 0.5257, 0.6704], ["O", 0.2269, 0.1031, 0.7007], ["O", 0.8213, 0.593, 0.8666], ["O", 0.9771, 0.6453, 0.6905], ["O", 0.0275, 0.1815, 0.919], ["O", 0.0545, 0.0887, 0.7433], ["O", 0.3061, 0.6743, 0.7974], ["O", 0.3806, 0.865, 0.6826], ["O", 0.4275, 0.1703, 0.741], ["O", 0.142, 0.5287, 0.6779], ["O", 0.6605, 0.3133, 0.6362], ["O", 0.4426, 0.2855, 0.82], ["O", 0.5248, 0.491, 0.6365], ["Si", 0.1258, 0.1261, 0.9344], ["O", 0.6489, 0.911, 0.6969], ["O", 0.3947, 0.4853, 0.801], ["O", 0.3895, 0.0171, 0.8321], ["Hf", 0.1253, 0.2915, 0.7362], ["O", 0.5983, 0.1557, 0.7792], ["O", 0.6317, 0.9233, 0.7966], ["O", 0.9417, 0.3681, 0.9177], ["Si", 0.822, 0.506, 0.9525], ["O", 0.8297, 0.1424, 0.763], ["O", 0.1434, 0.8346, 0.965], ["O", 0.5443, 0.4328, 0.8913], ["O", 0.4365, 0.7598, 0.8512], ["O", 0.3609, 0.9126, 0.7747], ["Si", 0.4692, 0.0617, 0.7561], ["O", 0.6805, 0.6933, 0.6983], ["Si", 0.9874, 0.0075, 0.8263], ["O", 0.342, 0.2129, 0.6376], ["O", 0.5019, 0.9763, 0.7305], ["Hf", 0.8067, 0.8168, 0.6622], ["O", 0.3555, 0.5421, 0.8976], ["O", 0.8948, 0.8419, 0.8404], ["O", 0.0375, 0.0436, 0.9649], ["O", 0.4836, 0.3173, 0.6882], ["O", 0.1261, 0.6516, 0.7359], ["Si", 0.542, 0.9757, 0.6957], ["O", 0.8752, 0.6254, 0.8065], ["O", 0.042, 0.7097, 0.9142], ["O", 0.1613, 0.0611, 0.8259], ["O", 0.1781, 0.3329, 0.9649], ["Si", 0.3706, 0.2364, 0.7151], ["O", 0.516, 0.0291, 0.9642], ["Hf", 0.3337, 0.4855, 0.9396], ["O", 0.4658, 0.699, 0.7319], ["Si", 0.332, 0.1313, 0.8365], ["O", 0.8234, 0.6488, 0.9658], ["O", 0.6642, 0.8333, 0.6362], ["O", 0.8524, 0.3707, 0.6789], ["O", 0.32, 0.9367, 0.9236], ["Si", 0.9685, 0.2822, 0.8348], ["O", 0.3443, 0.1401, 0.9647], ["O", 0.8085, 0.1765, 0.637], ["Si", 0.0693, 0.9965, 0.7159], ["Si", 0.7747, 0.9722, 0.7753], ["Si", 0.5227, 0.4509, 0.8079], ["O", 0.9698, 0.5122, 0.965], ["O", 0.9725, 0.1344, 0.8438], ["Si", 0.633, 0.7805, 0.7192], ["O", 0.2942, 0.2664, 0.9217], ["O", 0.1247, 0.334, 0.6367], ["O", 0.7868, 0.5017, 0.9173], ["O", 0.8213, 0.2268, 0.8154], ["O", 0.12, 0.3856, 0.8165], ["O", 0.4843, 0.9848, 0.6338], ["O", 0.6271, 0.467, 0.7802], ["O", 0.3248, 0.3399, 0.7326], ["O", 0.1968, 0.6442, 0.8811], ["Si", 0.8098, 0.6676, 0.8347], ["O", 0.0678, 0.2804, 0.696], ["Si", 0.1646, 0.3914, 0.67], ["O", 0.9095, 0.9871, 0.7947], ["O", 0.9922, 0.5342, 0.6352], ["Si", 0.2527, 0.4984, 0.7967], ["Hf", 0.4471, 0.8767, 0.817], ["O", 0.1117, 0.9835, 0.9187], ["Si", 0.7726, 0.2341, 0.7824], ["O", 0.4958, 0.5029, 0.9635], ["Hf", 0.6653, 0.8616, 0.9207], ["Si", 0.7332, 0.245, 0.6579], ["Si", 0.3646, 0.6874, 0.8831], ["Si", 0.4231, 0.3584, 0.6586], ["O", 0.1988, 0.4754, 0.7628], ["O", 0.4758, 0.8074, 0.9067], ["O", 0.938, 0.9396, 0.6943], ["Si", 0.7086, 0.5663, 0.8953], ["O", 0.6198, 0.1339, 0.6819], ["O", 0.9712, 0.9796, 0.6371], ["O", 0.3249, 0.6393, 0.9632], ["O", 0.3386, 0.6955, 0.6355], ["O", 0.1977, 0.8398, 0.637], ["O", 0.687, 0.3578, 0.966], ["Hf", 0.3155, 0.7195, 0.7516], ["Si", 0.8937, 0.2055, 0.9279], ["O", 0.7115, 0.7128, 0.9041], ["O", 0.8404, 0.4016, 0.7737], ["Si", 0.8012, 0.531, 0.776], ["O", 0.8533, 0.1849, 0.963], ["O", 0.758, 0.0687, 0.9123], ["Si", 0.3449, 0.8422, 0.6479], ["O", 0.8296, 0.6767, 0.6372], ["O", 0.733, 0.8597, 0.7487], ["O", 0.5066, 0.204, 0.9184], ["O", 0.3265, 0.4207, 0.6737], ["O", 0.0833, 0.8642, 0.7299], ["Hf", 0.9903, 0.5281, 0.8901], ["O", 0.6336, 0.5813, 0.8304], ["Si", 0.4214, 0.2678, 0.8995], ["O", 0.8645, 0.6202, 0.7462], ["O", 0.9575, 0.3818, 0.8592], ["O", 0.3411, 0.1752, 0.8709], ["Si", 0.1468, 0.8579, 0.9295]]}, "structure_after_r2scan": {"lattice_angstrom": [[9.228, 5.328, 0.0], [-9.228, 5.328, 0.0], [0.0, 0.0, 45.649]], "sites_fractional": [["Si", 0.9979, 0.5045, 0.5999], ["Si", 0.1684, 0.8345, 0.6006], ["Si", 0.9943, 0.9962, 0.6019], ["Si", 0.158, 0.331, 0.601], ["Si", 0.3337, 0.6677, 0.5993], ["Si", 0.3328, 0.1732, 0.6012], ["Si", 0.5055, 0.4991, 0.6007], ["Si", 0.6649, 0.8331, 0.6006], ["Si", 0.4979, 0.9987, 0.5978], ["Si", 0.6644, 0.3285, 0.6002], ["Si", 0.8323, 0.6666, 0.6012], ["Si", 0.8279, 0.1651, 0.6005], ["C", 0.1663, 0.6671, 0.5861], ["C", 0.3315, 0.0043, 0.5869], ["C", 0.1626, 0.1661, 0.588], ["C", 0.3328, 0.4976, 0.5887], ["C", 0.4994, 0.8323, 0.5854], ["C", 0.5007, 0.3326, 0.5863], ["C", 0.6664, 0.6669, 0.5867], ["C", 0.8314, 0.0011, 0.5869], ["C", 0.6642, 0.1647, 0.5857], ["C", 0.8293, 0.4986, 0.587], ["C", 0.0008, 0.8324, 0.5874], ["C", 0.9953, 0.3345, 0.5871], ["Si", 0.1663, 0.6668, 0.5451], ["Si", 0.3324, 0.0012, 0.5453], ["Si", 0.1655, 0.1661, 0.5459], ["Si", 0.3334, 0.4994, 0.5459], ["Si", 0.5004, 0.833, 0.5447], ["Si", 0.5004, 0.333, 0.5452], ["Si", 0.6666, 0.6666, 0.5455], ["Si", 0.833, 0.0003, 0.5456], ["Si", 0.6663, 0.1662, 0.5448], ["Si", 0.8322, 0.4998, 0.5455], ["Si", 0.0004, 0.8331, 0.5458], ["Si", 0.9988, 0.3333, 0.5455], ["C", 0.1667, 0.5, 0.5315], ["C", 0.3333, 0.8333, 0.5315], ["C", 0.1667, 1.0, 0.5315], ["C", 0.3333, 0.3333, 0.5315], ["C", 0.5, 0.6667, 0.5315], ["C", 0.5, 0.1667, 0.5315], ["C", 0.6667, 0.5, 0.5315], ["C", 0.8333, 0.8333, 0.5315], ["C", 0.6667, 1.0, 0.5315], ["C", 0.8333, 0.3333, 0.5315], ["C", 0.0, 0.6667, 0.5315], ["C", 0.0, 0.1667, 0.5315], ["Si", 0.1667, 0.5, 0.49], ["Si", 0.3333, 0.8333, 0.49], ["Si", 0.1667, 1.0, 0.49], ["Si", 0.3333, 0.3333, 0.49], ["Si", 0.5, 0.6667, 0.49], ["Si", 0.5, 0.1667, 0.49], ["Si", 0.6667, 0.5, 0.49], ["Si", 0.8333, 0.8333, 0.49], ["Si", 0.6667, 1.0, 0.49], ["Si", 0.8333, 0.3333, 0.49], ["Si", 0.0, 0.6667, 0.49], ["Si", 0.0, 0.1667, 0.49], ["C", 0.1667, 0.6667, 0.4762], ["C", 0.3333, 0.0, 0.4762], ["C", 0.1667, 0.1667, 0.4762], ["C", 0.3333, 0.5, 0.4762], ["C", 0.5, 0.8333, 0.4762], ["C", 0.5, 0.3333, 0.4762], ["C", 0.6667, 0.6667, 0.4762], ["C", 0.8333, 0.0, 0.4762], ["C", 0.6667, 0.1667, 0.4762], ["C", 0.8333, 0.5, 0.4762], ["C", 0.0, 0.8333, 0.4762], ["C", 0.0, 0.3333, 0.4762], ["Si", 0.1667, 0.6667, 0.4348], ["Si", 0.3333, 0.0, 0.4348], ["Si", 0.1667, 0.1667, 0.4348], ["Si", 0.3333, 0.5, 0.4348], ["Si", 0.5, 0.8333, 0.4348], ["Si", 0.5, 0.3333, 0.4348], ["Si", 0.6667, 0.6667, 0.4348], ["Si", 0.8333, 0.0, 0.4348], ["Si", 0.6667, 0.1667, 0.4348], ["Si", 0.8333, 0.5, 0.4348], ["Si", 0.0, 0.8333, 0.4348], ["Si", 0.0, 0.3333, 0.4348], ["C", 1.0, 0.5, 0.4212], ["C", 0.1667, 0.8333, 0.4212], ["C", 0.0, 0.0, 0.4212], ["C", 0.1667, 0.3333, 0.4212], ["C", 0.3333, 0.6667, 0.4212], ["C", 0.3333, 0.1667, 0.4212], ["C", 0.5, 0.5, 0.4212], ["C", 0.6667, 0.8333, 0.4212], ["C", 0.5, 1.0, 0.4212], ["C", 0.6667, 0.3333, 0.4212], ["C", 0.8333, 0.6667, 0.4212], ["C", 0.8333, 0.1667, 0.4212], ["Si", 1.0, 0.5, 0.3797], ["Si", 0.1667, 0.8333, 0.3797], ["Si", 0.0, 0.0, 0.3797], ["Si", 0.1667, 0.3333, 0.3797], ["Si", 0.3333, 0.6667, 0.3797], ["Si", 0.3333, 0.1667, 0.3797], ["Si", 0.5, 0.5, 0.3797], ["Si", 0.6667, 0.8333, 0.3797], ["Si", 0.5, 1.0, 0.3797], ["Si", 0.6667, 0.3333, 0.3797], ["Si", 0.8333, 0.6667, 0.3797], ["Si", 0.8333, 0.1667, 0.3797], ["C", 0.1667, 0.6667, 0.3659], ["C", 0.3333, 0.0, 0.3659], ["C", 0.1667, 0.1667, 0.3659], ["C", 0.3333, 0.5, 0.3659], ["C", 0.5, 0.8333, 0.3659], ["C", 0.5, 0.3333, 0.3659], ["C", 0.6667, 0.6667, 0.3659], ["C", 0.8333, 0.0, 0.3659], ["C", 0.6667, 0.1667, 0.3659], ["C", 0.8333, 0.5, 0.3659], ["C", 0.0, 0.8333, 0.3659], ["C", 0.0, 0.3333, 0.3659], ["H", 0.1667, 0.6667, 0.3424], ["H", 0.3333, 0.0, 0.3424], ["H", 0.1667, 0.1667, 0.3424], ["H", 0.3333, 0.5, 0.3424], ["H", 0.5, 0.8333, 0.3424], ["H", 0.5, 0.3333, 0.3424], ["H", 0.6667, 0.6667, 0.3424], ["H", 0.8333, 0.0, 0.3424], ["H", 0.6667, 0.1667, 0.3424], ["H", 0.8333, 0.5, 0.3424], ["H", 0.0, 0.8333, 0.3424], ["H", 0.0, 0.3333, 0.3424], ["Si", 0.9973, 0.5013, 0.0004], ["Si", 0.1632, 0.8315, 1.0], ["Si", 0.008, 0.0072, 0.9995], ["Si", 0.1691, 0.3335, 0.0006], ["Si", 0.3321, 0.6628, 0.9987], ["Si", 0.3366, 0.1613, 0.0004], ["Si", 0.5004, 0.4992, 0.9994], ["Si", 0.6685, 0.834, 0.9987], ["Si", 0.5032, 0.002, 0.0002], ["Si", 0.6697, 0.3351, 0.0018], ["Si", 0.8326, 0.6668, 0.0013], ["Si", 0.8378, 0.1691, 0.9986], ["C", 0.167, 0.6663, 0.0128], ["C", 0.3336, 0.9956, 0.0142], ["C", 0.1728, 0.1688, 0.014], ["C", 0.3352, 0.5001, 0.0141], ["C", 0.5005, 0.8328, 0.0121], ["C", 0.5005, 0.3321, 0.0133], ["C", 0.666, 0.6671, 0.0132], ["C", 0.8364, 0.0016, 0.0123], ["C", 0.6705, 0.1675, 0.0135], ["C", 0.8339, 0.5017, 0.0157], ["C", 0.9993, 0.8358, 0.0135], ["C", 0.0017, 0.3351, 0.0131], ["Si", 0.1669, 0.6665, 0.0547], ["Si", 0.3331, 0.9987, 0.0553], ["Si", 0.1681, 0.1671, 0.0552], ["Si", 0.3337, 0.5, 0.0551], ["Si", 0.4997, 0.8329, 0.0545], ["Si", 0.4996, 0.3332, 0.055], ["Si", 0.6662, 0.6667, 0.0549], ["Si", 0.8338, 0.0001, 0.0544], ["Si", 0.6677, 0.1667, 0.055], ["Si", 0.8335, 0.5003, 0.056], ["Si", 0.9996, 0.8339, 0.055], ["Si", 0.0001, 0.3337, 0.0549], ["C", 0.1667, 0.5, 0.0688], ["C", 0.3333, 0.8333, 0.0688], ["C", 0.1667, 1.0, 0.0688], ["C", 0.3333, 0.3333, 0.0688], ["C", 0.5, 0.6667, 0.0688], ["C", 0.5, 0.1667, 0.0688], ["C", 0.6667, 0.5, 0.0688], ["C", 0.8333, 0.8333, 0.0688], ["C", 0.6667, 1.0, 0.0688], ["C", 0.8333, 0.3333, 0.0688], ["C", 0.0, 0.6667, 0.0688], ["C", 0.0, 0.1667, 0.0688], ["Si", 0.1667, 0.5, 0.1103], ["Si", 0.3333, 0.8333, 0.1103], ["Si", 0.1667, 1.0, 0.1103], ["Si", 0.3333, 0.3333, 0.1103], ["Si", 0.5, 0.6667, 0.1103], ["Si", 0.5, 0.1667, 0.1103], ["Si", 0.6667, 0.5, 0.1103], ["Si", 0.8333, 0.8333, 0.1103], ["Si", 0.6667, 1.0, 0.1103], ["Si", 0.8333, 0.3333, 0.1103], ["Si", 0.0, 0.6667, 0.1103], ["Si", 0.0, 0.1667, 0.1103], ["C", 0.1667, 0.6667, 0.1241], ["C", 0.3333, 0.0, 0.1241], ["C", 0.1667, 0.1667, 0.1241], ["C", 0.3333, 0.5, 0.1241], ["C", 0.5, 0.8333, 0.1241], ["C", 0.5, 0.3333, 0.1241], ["C", 0.6667, 0.6667, 0.1241], ["C", 0.8333, 0.0, 0.1241], ["C", 0.6667, 0.1667, 0.1241], ["C", 0.8333, 0.5, 0.1241], ["C", 0.0, 0.8333, 0.1241], ["C", 0.0, 0.3333, 0.1241], ["Si", 0.1667, 0.6667, 0.1655], ["Si", 0.3333, 0.0, 0.1655], ["Si", 0.1667, 0.1667, 0.1655], ["Si", 0.3333, 0.5, 0.1655], ["Si", 0.5, 0.8333, 0.1655], ["Si", 0.5, 0.3333, 0.1655], ["Si", 0.6667, 0.6667, 0.1655], ["Si", 0.8333, 0.0, 0.1655], ["Si", 0.6667, 0.1667, 0.1655], ["Si", 0.8333, 0.5, 0.1655], ["Si", 0.0, 0.8333, 0.1655], ["Si", 0.0, 0.3333, 0.1655], ["C", 1.0, 0.5, 0.1791], ["C", 0.1667, 0.8333, 0.1791], ["C", 0.0, 0.0, 0.1791], ["C", 0.1667, 0.3333, 0.1791], ["C", 0.3333, 0.6667, 0.1791], ["C", 0.3333, 0.1667, 0.1791], ["C", 0.5, 0.5, 0.1791], ["C", 0.6667, 0.8333, 0.1791], ["C", 0.5, 1.0, 0.1791], ["C", 0.6667, 0.3333, 0.1791], ["C", 0.8333, 0.6667, 0.1791], ["C", 0.8333, 0.1667, 0.1791], ["Si", 1.0, 0.5, 0.2206], ["Si", 0.1667, 0.8333, 0.2206], ["Si", 0.0, 0.0, 0.2206], ["Si", 0.1667, 0.3333, 0.2206], ["Si", 0.3333, 0.6667, 0.2206], ["Si", 0.3333, 0.1667, 0.2206], ["Si", 0.5, 0.5, 0.2206], ["Si", 0.6667, 0.8333, 0.2206], ["Si", 0.5, 1.0, 0.2206], ["Si", 0.6667, 0.3333, 0.2206], ["Si", 0.8333, 0.6667, 0.2206], ["Si", 0.8333, 0.1667, 0.2206], ["C", 0.1667, 0.6667, 0.2344], ["C", 0.3333, 0.0, 0.2344], ["C", 0.1667, 0.1667, 0.2344], ["C", 0.3333, 0.5, 0.2344], ["C", 0.5, 0.8333, 0.2344], ["C", 0.5, 0.3333, 0.2344], ["C", 0.6667, 0.6667, 0.2344], ["C", 0.8333, 0.0, 0.2344], ["C", 0.6667, 0.1667, 0.2344], ["C", 0.8333, 0.5, 0.2344], ["C", 0.0, 0.8333, 0.2344], ["C", 0.0, 0.3333, 0.2344], ["H", 0.1667, 0.6667, 0.2579], ["H", 0.3333, 0.0, 0.2579], ["H", 0.1667, 0.1667, 0.2579], ["H", 0.3333, 0.5, 0.2579], ["H", 0.5, 0.8333, 0.2579], ["H", 0.5, 0.3333, 0.2579], ["H", 0.6667, 0.6667, 0.2579], ["H", 0.8333, 0.0, 0.2579], ["H", 0.6667, 0.1667, 0.2579], ["H", 0.8333, 0.5, 0.2579], ["H", 0.0, 0.8333, 0.2579], ["H", 0.0, 0.3333, 0.2579], ["Si", 0.424, 0.0712, 0.9429], ["Si", 0.0158, 0.6778, 0.7252], ["O", 0.6695, 0.8334, 0.9628], ["Si", 0.9932, 0.5121, 0.6703], ["O", 0.2371, 0.0836, 0.701], ["O", 0.8206, 0.5744, 0.8665], ["O", 0.9842, 0.6327, 0.6909], ["O", 0.0206, 0.1678, 0.9185], ["O", 0.0652, 0.0754, 0.7431], ["O", 0.316, 0.6577, 0.7974], ["O", 0.384, 0.8543, 0.6823], ["O", 0.4432, 0.1567, 0.74], ["O", 0.1423, 0.5113, 0.678], ["O", 0.6603, 0.3049, 0.6364], ["O", 0.4488, 0.2671, 0.8197], ["O", 0.5252, 0.4848, 0.6363], ["Si", 0.1193, 0.1108, 0.933], ["O", 0.6534, 0.8965, 0.6973], ["O", 0.4007, 0.4646, 0.7994], ["O", 0.3957, 0.0007, 0.8326], ["Hf", 0.1364, 0.2772, 0.7356], ["O", 0.6036, 0.134, 0.7798], ["O", 0.6349, 0.9004, 0.7966], ["O", 0.9342, 0.3541, 0.9172], ["Si", 0.8221, 0.5007, 0.9527], ["O", 0.8311, 0.1191, 0.7631], ["O", 0.1436, 0.8281, 0.9648], ["O", 0.5424, 0.4212, 0.8904], ["O", 0.4398, 0.7425, 0.8516], ["O", 0.3643, 0.896, 0.7754], ["Si", 0.4744, 0.0435, 0.7565], ["O", 0.6881, 0.68, 0.6975], ["Si", 0.9948, 0.9894, 0.8261], ["O", 0.3431, 0.2057, 0.6371], ["O", 0.5003, 0.9513, 0.7309], ["Hf", 0.8122, 0.8135, 0.6613], ["O", 0.3412, 0.5192, 0.897], ["O", 0.9025, 0.823, 0.84], ["O", 0.038, 0.0381, 0.9643], ["O", 0.4892, 0.3042, 0.6871], ["O", 0.1375, 0.6387, 0.7357], ["Si", 0.5453, 0.9599, 0.6957], ["O", 0.8806, 0.6029, 0.807], ["O", 0.0464, 0.6952, 0.9142], ["O", 0.1682, 0.0422, 0.825], ["O", 0.1733, 0.3316, 0.9646], ["Si", 0.381, 0.2203, 0.7144], ["O", 0.5125, 0.0219, 0.9642], ["Hf", 0.3294, 0.4815, 0.9404], ["O", 0.4718, 0.6799, 0.7317], ["Si", 0.3376, 0.1146, 0.8366], ["O", 0.8242, 0.6447, 0.9653], ["O", 0.6664, 0.8287, 0.6361], ["O", 0.8526, 0.3588, 0.6787], ["O", 0.3177, 0.9326, 0.923], ["Si", 0.9779, 0.266, 0.8351], ["O", 0.3424, 0.1349, 0.9645], ["O", 0.8082, 0.1686, 0.6366], ["Si", 0.078, 0.9805, 0.716], ["Si", 0.7789, 0.9509, 0.7755], ["Si", 0.5286, 0.4318, 0.8073], ["O", 0.9691, 0.5055, 0.9648], ["O", 0.9817, 0.1173, 0.8436], ["Si", 0.639, 0.7634, 0.7189], ["O", 0.2866, 0.2502, 0.9207], ["O", 0.1281, 0.3241, 0.6364], ["O", 0.7863, 0.4937, 0.9175], ["O", 0.8303, 0.2079, 0.8156], ["O", 0.1279, 0.3691, 0.8164], ["O", 0.4839, 0.981, 0.6337], ["O", 0.6343, 0.4461, 0.78], ["O", 0.3345, 0.3226, 0.7321], ["O", 0.1943, 0.6329, 0.8789], ["Si", 0.8139, 0.6489, 0.8344], ["O", 0.0733, 0.2625, 0.6958], ["Si", 0.1669, 0.3759, 0.6698], ["O", 0.9144, 0.9668, 0.7948], ["O", 0.9947, 0.5256, 0.6354], ["Si", 0.2599, 0.4812, 0.7963], ["Hf", 0.4526, 0.8598, 0.8174], ["O", 0.0993, 0.9644, 0.9178], ["Si", 0.7782, 0.2126, 0.7829], ["O", 0.4924, 0.4966, 0.9632], ["Hf", 0.663, 0.8482, 0.9207], ["Si", 0.732, 0.234, 0.6578], ["Si", 0.3593, 0.6684, 0.8829], ["Si", 0.4275, 0.3494, 0.6581], ["O", 0.2066, 0.4595, 0.7623], ["O", 0.47, 0.7848, 0.9074], ["O", 0.9485, 0.9253, 0.6942], ["Si", 0.7069, 0.5534, 0.8951], ["O", 0.6238, 0.1193, 0.6824], ["O", 0.9725, 0.9765, 0.6367], ["O", 0.3245, 0.6381, 0.963], ["O", 0.3382, 0.6911, 0.6352], ["O", 0.1989, 0.8364, 0.6369], ["O", 0.6856, 0.354, 0.9659], ["Hf", 0.3261, 0.7065, 0.7516], ["Si", 0.8873, 0.1923, 0.928], ["O", 0.7106, 0.7016, 0.9027], ["O", 0.8457, 0.3796, 0.7736], ["Si", 0.8084, 0.5099, 0.7763], ["O", 0.8484, 0.1758, 0.9628], ["O", 0.7515, 0.0547, 0.912], ["Si", 0.3456, 0.8375, 0.6476], ["O", 0.832, 0.6726, 0.6368], ["O", 0.7392, 0.8404, 0.7486], ["O", 0.5062, 0.1967, 0.9185], ["O", 0.3293, 0.4074, 0.6741], ["O", 0.0895, 0.8483, 0.7308], ["Hf", 0.9883, 0.514, 0.8895], ["O", 0.6386, 0.565, 0.8294], ["Si", 0.4184, 0.2567, 0.8995], ["O", 0.8745, 0.6013, 0.7469], ["O", 0.9651, 0.366, 0.8593], ["O", 0.343, 0.1618, 0.8707], ["Si", 0.1446, 0.8463, 0.9294]]}, "definitions": "The barrier for holes is the channel's valence edge less the insulator's, and that for electrons is the insulator's conduction edge less the channel's. By our own rule, the glass's valence edge passes over one filled level for every 20 anions, which in oxides usually puts it 0.2 to 0.7 eV under the highest, and with nitrogen can put it further. Its conduction edge passes over up to as many empty levels that are spread over fewer than ten atoms.", "run_times": ["r²SCAN and HSE06 on the channel's crystal (8 atoms): 8 s on 16 vCPUs (Intel Xeon).", "melt, quench and vibrations of the glass with PET-MAD, 6 runs (105 atoms): 878 to 936 s each on 4 vCPUs (Intel Xeon).", "r²SCAN relaxation of the glass in the DFT code, 6 runs (105 atoms): 92 to 231 s each on 16 vCPUs (AMD EPYC, Intel Xeon).", "levels of the glass in the DFT code, once with HSE06 and twice with dielectric-dependent PBE0, 6 runs (105 atoms): 227 to 608 s each on 16 vCPUs (AMD EPYC, Intel Xeon).", "melt and quench of the insulator on the channel with PET-MAD, 10 runs (285 atoms): 729 to 2,213 s each on 16 vCPUs (AMD EPYC, Intel Xeon).", "r²SCAN relaxation of the stack in the DFT code, 10 runs (381 atoms): 164 to 324 s each on 16 vCPUs (AMD EPYC, Intel Xeon)."]}